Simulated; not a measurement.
{"defect": "interstitial H", "place": "1.5 Å into the amorphous Al₂O₃ from interface 1, amorphous Al₂O₃ under amorphous SiO₂", "stack": "amorphous Al₂O₃ on amorphous SiO₂", "series": ["interstitial H in a stack of amorphous Al₂O₃ on amorphous SiO₂, by its depth at interface 1, amorphous Al₂O₃ under amorphous SiO₂"], "model": "The clean cell has 235 atoms and is 11.0 × 11.0 Å in the plane. It repeats 11 Å of amorphous Al₂O₃ and 13 Å of amorphous SiO₂, with no vacuum. The periodic stack has 11 Å of amorphous Al₂O₃ and 13 Å of amorphous SiO₂, with two abrupt interfaces and no hydrogen. Both glasses were melted and quenched together, with walls to keep their cations from mixing, on the learned potential NEP89, and then annealed on the learned potential PET-MAD, while a restraint kept the layers from polarising along the normal. This one was chosen from 8 that r²SCAN relaxed, by their energies, gaps, built-in fields and odd coordinations. r²SCAN aged it by keeping whichever of 140 local disturbances lowered it, and relaxed its atoms and its period at a fixed area. It is one model of many possible local structures.", "method": "Plane-wave PAW DFT in our DFT code, with waves that fade out about a cutoff of 510 eV and end at 561, the one k-point (¼, ¼, ¼) and 0.01 eV of Gaussian smearing. The meta-GGA r²SCAN and the screened hybrid HSE06 each relaxed all the atoms, at a fixed lattice. The learned potential PET-MAD, which knows no charge, relaxed 70 starts near this site and proposed 32 forms. Rough neutral single points, and then the relaxed states' orbitals, suggested which charges could be stable with the Fermi level between about -0.5 and 7.0 eV on HSE06's scale below. No charge past ±4 was tried, nor past ±2 in a cell that differs from the clean one only by an O atom or an added H. r²SCAN relaxed the likeliest forms, and some that were built by rule, with the charge +1, 0 or −1. In each charge that it held, it also relaxed any new form among the lowest two that another learned potential found from those forms and 32 or more distortions. That search had two rounds, whose starts and forms are counted together, repeats included. The second had more and other distortions, and handed up to twice as many forms to r²SCAN. HSE06 relaxed the lowest of them and further starts, with the charge +1, 0 or −1. Each charge's lowest state was then solved again, in every functional, with a free spin and a search for lower electronic states. A charge counts only if it stays at the defect. Its periodic images are removed by this study's own solution of Komsa and Pasquarello's model, with a Gaussian charge and a fitted dipole between layers of calculated permittivity, lined up at the far atoms. As a check, HSE06 relaxed each state again in a cell of twice the area, without that search. A layer's band edges are calculated apart, in the same functional on a k-mesh, and lined up by the potential at its inner atoms. They are the bulk material's, and lack a thin layer's confinement, though a monolayer's are those of the lone sheet. A crystal's have r²SCAN's shift from spin–orbit coupling, which nothing else has, and a glass's lie in the tails of its bands. No energy has vibrations or temperature.", "known_errors": "Against 10 measured levels of dangling bonds at Si and SiC under SiO₂, HSE06 was 0.58 eV off on average (28% of the gap). That failed our check, as it did no better between like cases than predicting no change. On Si its +1/0 levels were on average 0.31 eV too low (28%), and its 0/−1 levels 0.13 eV too high (12%). On SiC those of a C adatom over a second-layer C, which may not be the measured centre, were 2.01 eV too high (62%). Against 46 measured levels of main-group defects in bulk crystals, placed in the middle of such stacks' channels, HSE06 gave a value for 43, and was 0.13 eV off on average (7% of the gap). That missed our marks, but beat predicting no change between like cases. Against 24 measured levels of transition metals placed likewise, HSE06 was 0.18 eV off on average (13% of the gap). That passed our check. Against 9 measured levels in insulators, which are less surely assigned, HSE06 gave a value for 7, and was 0.54 eV off on average (8% of the insulator's calculated gap), mostly too low. That missed our marks, but beat predicting no change between like cases. Against 36 measured valence offsets at insulators, HSE06 was 0.73 eV off on average (36% of their size), mostly too low. That missed our marks, but beat predicting no change between like cases. HSE06's isotropic hyperfine couplings were a median of 22% from 9 measured ones. That missed our marks, but beat predicting no change between like cases. A 4×4 k-mesh moved r²SCAN's formation energies of seven defects by up to 0.03 eV (about 1%) in a stack on Si that is 12 Å wide, and a Si vacancy's by 0.18 eV (about 5%) in one of 11 Å. The search for forms had one round unless the method says two, and it can miss a lower one, above all in a glass. After one round, a harder search put some charge over 0.1 eV lower in r²SCAN in 18 of 70 random defects, by 0.55 eV on average (19% of those formation energies) and up to 1.3. After two, a third round did so in 8 of 50 others, by 0.47 eV on average (23% of those formation energies) and up to 1.0. A state with fewer than two unpaired electrons had our DFT code's light search for lower electronic states, and its standard one lowered none of 180 such states. In 139 defects, VASP's r²SCAN levels on the same structures differed by 0.02 eV on average (0.8% of the first layer's HSE06 gap).", "notes": ["In HSE06's charge 0 the H is no atom or hydride, but still a proton on an anion, and each electron beyond charge +1 lies on the stack's own atoms beside it.", "In charge +1 it lies 3.2 Å into the amorphous Al₂O₃ from interface 1, amorphous Al₂O₃ under amorphous SiO₂.", "In charge −1 it lies 3.7 Å into the amorphous Al₂O₃ from interface 1, amorphous Al₂O₃ under amorphous SiO₂."], "conventions": "Edges, levels and orbitals count from each functional's own valence edge of amorphous Al₂O₃, where that layer comes nearest to the defect. A formation energy has the Fermi level there, and exchanges atoms with H₂ molecules. Atoms keep their numbers in the clean stack. The near atoms' places count from the defect's centre, with z across the layers. Each is at its periodic image nearest that, so a bond may cross the cell's edge. An IAO charge is an atom's charge in our DFT code's intrinsic atomic orbitals. A distortion includes any shift of whole layers against each other, which so small a cell can exaggerate.", "band_edges_eV": {"HSE06": {"amorphous Al₂O₃": {"valence": 0.0, "conduction": 5.44}, "amorphous SiO₂": {"valence": -0.52, "conduction": 6.95}}, "HISS": {"amorphous Al₂O₃": {"valence": 0.0, "conduction": 6.51}, "amorphous SiO₂": {"valence": -0.51, "conduction": 8.03}}, "TASK": {"amorphous Al₂O₃": {"valence": 0.0, "conduction": 6.12}, "amorphous SiO₂": {"valence": -0.52, "conduction": 7.97}}, "r²SCAN": {"amorphous Al₂O₃": {"valence": 0.0, "conduction": 4.37}, "amorphous SiO₂": {"valence": -0.51, "conduction": 5.85}}}, "lowest held charges as the Fermi level rises through the gap of amorphous Al₂O₃": {"HSE06": ["+1", "−1"], "HISS": ["+1", "−1"], "TASK": ["+1", "−1"], "r²SCAN": ["+1", "−1"]}, "charge_transition_levels": [{"charges": "+1/0", "eV": {"HSE06": 5.37, "TASK": 5.03, "r²SCAN": 4.43}, "against amorphous Al₂O₃": {"in the gap": ["HSE06", "HISS", "TASK"], "over the conduction edge": ["r²SCAN"]}, "in_HSE06": {"both_charges_can_be_the_lowest": false, "mass_weighted_distortion_angstrom_root_u": 4.4, "note": "The two charges differ in their bonds, so the distortion and any relaxation energy include that rebonding, which may have a barrier.", "from the edges of amorphous Al₂O₃, eV": {"over_valence": 5.37, "under_conduction": 0.07}, "from the edges of amorphous SiO₂, eV": {"over_valence": 5.89, "under_conduction": 1.58}, "at the fixed atoms of charge 0": {"vertical_level_eV": 3.26, "relaxation_energy_eV": 2.11}, "eV in a cell of twice the area": 5.48}}, {"charges": "+1/−1", "eV": {"HISS": 4.48, "r²SCAN": 2.92}, "against amorphous Al₂O₃": {"in the gap": ["HSE06", "HISS", "TASK", "r²SCAN"]}, "in_HSE06": {"both_charges_can_be_the_lowest": true, "mass_weighted_distortion_angstrom_root_u": 11.1, "note": "The two charges differ in their bonds, so the distortion and any relaxation energy include that rebonding, which may have a barrier.", "from the edges of amorphous Al₂O₃, eV": {"under_conduction": 1.63}, "from the edges of amorphous SiO₂, eV": {"over_valence": 4.33, "under_conduction": 3.15}, "eV in a cell of twice the area": 3.87}}, {"charges": "0/−1", "eV": {"TASK": 1.22, "r²SCAN": 1.41}, "against amorphous Al₂O₃": {"in the gap": ["HSE06", "HISS", "TASK", "r²SCAN"]}, "in_HSE06": {"both_charges_can_be_the_lowest": false, "mass_weighted_distortion_angstrom_root_u": 12.0, "note": "The two charges differ in their bonds, so the distortion and any relaxation energy include that rebonding, which may have a barrier.", "from the edges of amorphous Al₂O₃, eV": {"under_conduction": 3.2}, "from the edges of amorphous SiO₂, eV": {"over_valence": 2.76, "under_conduction": 4.71}, "at the fixed atoms of charge −1": {"vertical_level_eV": 0.02, "relaxation_energy_eV": 2.22}, "eV in a cell of twice the area": 2.25}}], "charge_states": [{"charge": "+1", "formation_energy_eV": {"HISS": -3.78, "r²SCAN": -2.25}, "in_HSE06": {"net_spin_moment_mu_B": 0, "atoms": [{"atom": "H236", "bonds_angstrom": {"O194": 0.983}, "iao_charge": 0.38}, {"atom": "Al30", "bonds_angstrom": {"O177": 1.752, "O60": 1.777, "O175": 1.777, "O96": 1.795}, "bond_angles_degrees": [95.1, 99.4, 107.7, 116.0, 117.8, 121.6], "iao_charge": 1.36, "iao_charge_in_the_clean_stack": 1.33}, {"atom": "O194", "bonds_angstrom": {"H236": 0.983, "Al13": 1.782, "Al2": 2.011}, "bond_angles_degrees": [102.8, 108.5, 147.0], "iao_charge": -0.78, "iao_charge_in_the_clean_stack": -0.9}], "new_bonds_angstrom": {"Al2–O110": 2.08, "Al18–O92": 2.14, "O194–H236": 0.98}, "broken_bonds_angstrom": {"Al30–O194": 3.14}, "largest_move_of_a_host_atom_angstrom": {"within 5 Å": 0.84, "beyond": 0.25}, "included_correction_for_periodic_images_eV": 0.14, "near_atoms_angstrom": {"O194": [-1.0, -0.35, -0.81], "H236": [-0.51, -0.32, -1.66], "O54": [0.67, -1.55, 1.09], "Al13": [-1.62, 1.28, -0.45], "Al2": [-0.54, -2.17, -0.1], "O224": [-1.55, 1.19, 1.29], "O57": [0.99, 1.72, 1.26], "O96": [-0.47, 2.37, -1.27], "Si162": [-0.26, 1.53, 2.26], "O177": [0.69, 0.0, -2.73], "Al11": [2.42, 1.4, 0.4], "Si156": [-0.01, -1.27, 2.54], "O112": [0.67, -2.59, -1.36], "Al30": [0.8, 1.71, -2.36], "O60": [2.3, 1.57, -1.42], "O166": [-1.56, -1.67, 2.13], "O124": [-0.04, 0.2, 3.14], "O175": [0.65, 2.86, -3.71]}}, "change of HSE06's formation energy in a cell of twice the area, eV": -0.1, "higher_forms_without_the_electronic_search": {"r²SCAN": [{"eV_higher": 0.47, "net_spin_moment_mu_B": 0, "new_bonds_angstrom": {"Al2–O110": 2.02, "Al18–O92": 2.2, "O194–H236": 0.97}, "broken_bonds_angstrom": {"Al30–O194": 3.14}}, {"eV_higher": 0.75, "net_spin_moment_mu_B": 0, "new_bonds_angstrom": {"Al2–O110": 1.84, "O194–H236": 0.98}, "broken_bonds_angstrom": {"Al2–O194": 2.92}}, {"eV_higher": 0.84, "net_spin_moment_mu_B": 0, "new_bonds_angstrom": {"O118–H236": 0.99}, "broken_bonds_angstrom": {"Al8–O118": 2.53}}, {"eV_higher": 1.04, "net_spin_moment_mu_B": 0, "new_bonds_angstrom": {"O54–H236": 1.0}}, {"eV_higher": 1.08, "net_spin_moment_mu_B": 0, "new_bonds_angstrom": {"O112–H236": 0.99}}, {"eV_higher": 1.11, "net_spin_moment_mu_B": 0, "new_bonds_angstrom": {"Al2–O110": 2.1, "Al18–O92": 2.22, "O54–H236": 0.98}, "broken_bonds_angstrom": {"Al30–O194": 3.28}}]}}, {"charge": "0", "in_HSE06": {"net_spin_moment_mu_B": 1, "atoms": [{"atom": "H236", "bonds_angstrom": {"O194": 0.965}, "iao_charge": 0.36}, {"atom": "Al13", "bonds_angstrom": {"O96": 1.861, "O224": 1.867, "O218": 1.914, "O194": 1.961}, "bond_angles_degrees": [79.0, 82.6, 96.0, 98.0, 102.7, 158.9], "iao_charge": 0.97, "iao_charge_in_the_clean_stack": 1.37}, {"atom": "Al30", "bonds_angstrom": {"O177": 1.728, "O96": 1.781, "O60": 1.802, "O175": 1.804}, "bond_angles_degrees": [93.9, 100.6, 108.3, 114.1, 117.5, 123.5], "iao_charge": 1.35, "iao_charge_in_the_clean_stack": 1.33}, {"atom": "O194", "bonds_angstrom": {"H236": 0.965, "Al2": 1.874, "Al13": 1.961}, "bond_angles_degrees": [98.4, 100.3, 149.6], "iao_charge": -0.76, "iao_charge_in_the_clean_stack": -0.9}], "new_bonds_angstrom": {"Al2–O110": 2.05, "Al18–O92": 2.22, "Al22–O54": 2.22, "O194–H236": 0.96}, "broken_bonds_angstrom": {"Al30–O194": 3.1}, "largest_move_of_a_host_atom_angstrom": {"within 5 Å": 0.86, "beyond": 0.32}, "hirshfeld_spins": {"Al13": 0.45}, "hyperfine_couplings_MHz": [{"atom": "Al13", "isotope": "Al-27", "isotropic": 1107.0, "principal_values": [1074.0, 1074.7, 1172.2]}, {"atom": "O218", "isotope": "O-17", "isotropic": -90.2, "principal_values": [-106.1, -82.4, -82.0]}, {"atom": "O194", "isotope": "O-17", "isotropic": -83.6, "principal_values": [-92.2, -79.4, -79.2]}, {"atom": "O96", "isotope": "O-17", "isotropic": -68.6, "principal_values": [-77.0, -64.6, -64.3]}], "localised_orbitals": [{"eV": 4.14, "spin": "up", "filling": 1.0, "share_on_the_near_atoms": 0.57, "largest_shares": {"Al13": 0.46, "O218": 0.08}}], "included_correction_for_periodic_images_eV": 0.0, "near_atoms_angstrom": {"H236": [0.0, 0.0, 0.0], "O194": [-0.71, -0.39, -0.52], "O54": [0.81, -1.65, 1.16], "O57": [0.93, 1.64, 1.19], "Al2": [-0.5, -2.2, -0.09], "Al13": [-1.86, 1.2, -0.66], "O224": [-1.63, 1.23, 1.19], "Si162": [-0.35, 1.51, 2.17], "O96": [-0.52, 2.35, -1.26], "Al11": [2.4, 1.41, 0.36], "Si156": [0.05, -1.31, 2.56], "O177": [0.75, 0.02, -2.84], "Al30": [0.72, 1.67, -2.35], "O112": [0.69, -2.65, -1.35], "O124": [-0.09, 0.19, 3.08], "O166": [-1.49, -1.73, 2.1], "O60": [2.27, 1.56, -1.44], "O218": [-3.14, 2.52, -0.15], "O175": [0.63, 2.85, -3.71]}}, "change of HSE06's formation energy in a cell of twice the area, eV": 0.0, "higher_forms_without_the_electronic_search": {"r²SCAN": [{"eV_higher": 0.34, "net_spin_moment_mu_B": 1, "new_bonds_angstrom": {"Al22–H236": 1.81}}, {"eV_higher": 0.38, "net_spin_moment_mu_B": 1, "broken_bonds_angstrom": {"Al30–O194": 2.83}}]}}, {"charge": "−1", "formation_energy_eV": {"HSE06": 4.48, "HISS": 5.18, "r²SCAN": 3.6}, "in_HSE06": {"net_spin_moment_mu_B": 0, "atoms": [{"atom": "H236", "bonds_angstrom": {"Al32": 1.684, "Al44": 1.72}, "bond_angles_degrees": [104.0], "iao_charge": -0.28}], "new_bonds_angstrom": {"Al32–H236": 1.68, "Al44–H236": 1.72}, "largest_move_of_a_host_atom_angstrom": {"within 5 Å": 0.3, "beyond": 0.16}, "localised_orbitals": [{"eV": 0.76, "spin": "both", "filling": 1.0, "share_on_the_near_atoms": 0.86, "largest_shares": {"H236": 0.33, "O223": 0.14, "O125": 0.12, "O60": 0.09}}], "included_correction_for_periodic_images_eV": 0.11, "near_atoms_angstrom": {"O194": [-0.67, 0.14, -1.14], "Al2": [-0.35, -1.49, -0.55], "O54": [0.41, -1.38, 1.01], "Al13": [-1.58, 1.46, -0.44], "O224": [-1.51, 1.18, 1.28], "O57": [1.05, 1.69, 1.33], "Al30": [0.47, 1.32, -2.23], "Al11": [2.38, 1.28, 0.35], "Si162": [-0.23, 1.51, 2.28], "O60": [2.05, 1.27, -1.38], "Si156": [-0.14, -1.26, 2.52], "O96": [-0.56, 2.57, -1.34], "O112": [0.82, -2.41, -1.51], "O124": [-0.02, 0.2, 3.19], "O177": [0.93, -0.08, -3.17], "O166": [-1.73, -1.55, 2.45], "Al32": [3.6, 0.54, -2.17], "H236": [4.05, 2.17, -2.18], "Al44": [3.61, 2.71, -3.75]}}, "change of HSE06's formation energy in a cell of twice the area, eV": 0.02, "higher_forms_without_the_electronic_search": {"r²SCAN": [{"eV_higher": 0.26, "net_spin_moment_mu_B": 0, "new_bonds_angstrom": {"Al5–O89": 2.25, "Al11–O121": 1.91, "Al11–H236": 1.84, "Al13–O178": 1.89, "Al22–H236": 1.76, "Al32–O118": 1.9, "Al33–O125": 1.91}, "broken_bonds_angstrom": {"Al4–O178": 2.74, "Al8–O77": 3.11, "Al9–O125": 2.84, "Al47–O116": 2.47}}, {"eV_higher": 0.33, "net_spin_moment_mu_B": 0, "new_bonds_angstrom": {"Al11–H236": 1.61, "Al18–O92": 2.21, "Al30–H236": 1.8, "Al44–O60": 1.91}, "broken_bonds_angstrom": {"Al11–O60": 2.86, "Al30–O194": 2.99}}, {"eV_higher": 0.45, "net_spin_moment_mu_B": 0, "new_bonds_angstrom": {"Al5–O89": 2.08, "Al11–H236": 1.72, "Al30–H236": 1.69}, "broken_bonds_angstrom": {"Al30–O175": 3.11, "Al37–O197": 2.59}}, {"eV_higher": 0.67, "net_spin_moment_mu_B": 0, "new_bonds_angstrom": {"Al27–O67": 1.95, "Al41–O92": 1.93, "Al49–H236": 1.63}, "broken_bonds_angstrom": {"Al41–O67": 2.54}}, {"eV_higher": 1.14, "net_spin_moment_mu_B": 0, "new_bonds_angstrom": {"Al3–O74": 2.03, "Al8–H236": 1.8, "Al15–O189": 1.96, "Al19–O106": 2.21, "Al34–O116": 1.86, "Al37–O190": 2.08, "Al46–O92": 1.94, "Al47–H236": 1.74}, "broken_bonds_angstrom": {"Al8–O116": 3.32, "Al37–O197": 3.28, "Al47–O116": 3.14}}, {"eV_higher": 1.42, "net_spin_moment_mu_B": 0, "new_bonds_angstrom": {"Al2–O110": 1.83, "Al3–O74": 2.06, "Al5–O89": 1.8, "Al6–O62": 1.87, "Al14–O99": 2.0, "Al16–O123": 2.02, "Al18–O92": 2.03, "Al33–O113": 2.22, "Al51–O73": 1.95, "Al52–O194": 1.95, "O194–H236": 1.0}, "broken_bonds_angstrom": {"Al2–O62": 2.96, "Al5–O99": 3.04, "Al13–O194": 3.12, "Al13–O224": 2.7, "Al29–O123": 2.46, "Al30–O194": 4.17, "Al36–O175": 2.49, "Al37–O197": 2.99}}, {"net_spin_moment_mu_B": 0, "new_bonds_angstrom": {"O118–H236": 1.01}, "broken_bonds_angstrom": {"Al8–O118": 2.56}}]}}], "agreement_of_the_functionals": {"formation_energies_of_one_sign": "3 of 3"}, "run_times": ["r²SCAN relaxation in our DFT code, 27 runs (235 to 236 atoms): 40 to 780 s each on 16 vCPUs (AMD EPYC, Intel Xeon).", "search of the defect's forms with the learned potential PET-MAD, 2 runs (236 atoms): 352 to 355 s each on 16 vCPUs (AMD EPYC, Intel Xeon).", "r²SCAN single point with a search for lower states in our DFT code, 4 runs (235 to 236 atoms): 67 to 163 s each on 16 vCPUs (AMD EPYC).", "r²SCAN rough single points on the proposed forms in our DFT code, 8 runs (236 atoms): 67 to 197 s each on 16 vCPUs (AMD EPYC, Intel Xeon, Intel Xeon Platinum 8259CL).", "relaxations with a learned potential, and not DFT, 6 runs (236 atoms): 9 to 19 s each on one shared H100.", "HSE06 relaxation in our DFT code, 2 runs (235 to 470 atoms): 16 to 18 s each on one H200.", "HSE06 single point with a search for lower states in our DFT code (235 atoms): 25 s on one H200.", "HSE06 relaxation in our DFT code, 4 runs (236 to 471 atoms): 12 to 58 s each on one H100.", "HSE06 single point with a search for lower states in our DFT code, 5 runs (236 atoms): 867 to 3,451 s each on 16 vCPUs (AMD EPYC, Intel Xeon).", "HISS single point with a search for lower states in our DFT code, 3 runs (236 atoms): 654 to 1,434 s each on 16 vCPUs (AMD EPYC, Intel Xeon).", "HISS single point with a search for lower states in our DFT code (235 atoms): 36 s on one H200.", "TASK single point with a search for lower states in our DFT code, 4 runs (235 to 236 atoms): 71 to 185 s each on 16 vCPUs (AMD EPYC, Intel Xeon).", "HSE06 relaxation in our DFT code, 2 runs (471 atoms): 850 to 937 s each on 32 vCPUs (AMD EPYC, Intel Xeon)."]}